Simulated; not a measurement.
{"formula": "C14H17ClN2", "space_group": "P-1", "property": "refractive index and optical absorption", "method": {"name": "r²SCAN+rVV10 by independent particles, moved to HSE06's gap, without excitons, local fields, phonons or spin–orbit coupling", "program": "dft", "known_error": "In our tests on three crystals of molecules or rare-gas atoms the refractive index was 6 to 9% too high, partly because their relaxed cells are denser than the measured ones."}, "notes": ["Local fields, which are strong in a molecule or a molecular ion, would lower the index most along its bonds, and can halve the birefringence.", "The onsets rest on HSE06's gap, which is too narrow in such crystals, and leave out excitons, which lower a real edge and so take back much of that error, or reverse it. In our two tests, that gap lay 0.3 and 0.4 eV above the measured edge of absorption.", "The remaining notes are on the crystal's structure and ground state.", "In a crystal of molecules, the gap in r²SCAN+rVV10 was typically 35 to 45% narrower than by G₀W₀ in our tests."], "structure": {"cell": {"a": 5.611, "b": 9.736, "c": 11.636, "alpha": 77.73, "beta": 78.07, "gamma": 83.34}, "sites": [["C", "2i", 0.0386, 0.3478, 0.3783], ["C", "2i", 0.0496, 0.1483, 0.1024], ["C", "2i", 0.0522, 0.2156, 0.3479], ["C", "2i", 0.0597, 0.1762, 0.9694], ["C", "2i", 0.0781, 0.2225, 0.7224], ["C", "2i", 0.1419, 0.8699, 0.6041], ["C", "2i", 0.1325, 0.7359, 0.2028], ["C", "2i", 0.1409, 0.7588, 0.0797], ["C", "2i", 0.1669, 0.6054, 0.5467], ["C", "2i", 0.2707, 0.1354, 0.8936], ["C", "2i", 0.2797, 0.1586, 0.7711], ["C", "2i", 0.2689, 0.17, 0.2602], ["C", "2i", 0.3458, 0.8235, 0.5278], ["C", "2i", 0.359, 0.6908, 0.4992], ["H", "2i", 0.0367, 0.4029, 0.1367], ["H", "2i", 0.0782, 0.0351, 0.1363], ["H", "2i", 0.0843, 0.2403, 0.6265], ["H", "2i", 0.1307, 0.8151, 0.852], ["H", "2i", 0.1313, 0.9734, 0.6266], ["H", "2i", 0.1902, 0.4144, 0.3423], ["H", "2i", 0.1774, 0.5019, 0.5251], ["H", "2i", 0.2411, 0.3953, 0.008], ["H", "2i", 0.2908, 0.6847, 0.2389], ["H", "2i", 0.3054, 0.7267, 0.0211], ["H", "2i", 0.2989, 0.0553, 0.2764], ["H", "2i", 0.3475, 0.4076, 0.1283], ["H", "2i", 0.4289, 0.0864, 0.9309], ["H", "2i", 0.4455, 0.1278, 0.7131], ["H", "2i", 0.4336, 0.2136, 0.2692], ["H", "2i", 0.4965, 0.8902, 0.4912], ["H", "2i", 0.5165, 0.6544, 0.439], ["N", "2i", 0.2115, 0.3634, 0.1011], ["N", "2i", 0.2486, 0.2116, 0.1325], ["Cl", "2i", 0.3485, 0.5209, 0.8362]], "relaxed_in": "r²SCAN+rVV10", "starting_structure": "a measured one from the Crystallography Open Database"}, "values": {"refractive_index_at_long_wavelengths": 1.75, "electronic_permittivity": 3.08, "refractive_index_at_589_nm": 1.79, "refractive_index_at_589_nm_by_polarisation": {"at 24° from b": 1.73, "at 39° from c": 1.75, "at 51° from a": 1.89}, "birefringence_at_long_wavelengths": 0.145, "birefringence_at_589_nm": 0.162, "abbe_number": 29, "onset_of_direct_absorption_at_1_per_μm_eV": 5.21, "onset_above_band_gap_eV": 0.23, "onset_of_direct_absorption_at_10_per_μm_eV": 5.4, "direct_absorption_at_589_nm_per_μm": 0, "efficiency_of_an_ideal_solar_cell_0.5_μm_thick_by_direct_absorption_percent": 0.0}, "ground_state": {"method": "r²SCAN+rVV10", "program": "dft", "energy_above_hull_meV_per_atom": 177, "magnetic_order": "none"}, "notes_on_the_results": {"notes": ["Every transition is moved up by 0.98 eV, which makes the least direct gap 5.13 eV, as in HSE06. The band gap in HSE06 is 4.98 eV, and without phonons nothing is absorbed between the two.", "The transition across r²SCAN+rVV10's least direct gap, at Γ, is forbidden or nearly so: its Kane energy 2|p|²/m is under 0.01 eV. The first transition at that point whose mean Kane energy is 1 eV or more lies 0.54 eV higher.", "Some polarisation reaches 1 per μm at 5.20 eV, and at 5.32 eV all of them do, a spread of 0.12 eV. The first polarisation lies at 46° from c and the last at 31° from b, 83° apart.", "Up to 12 eV, the mean ε₂, smoothed by 0.1 eV, has a peak of 7.5 at 6.2 eV."]}, "run_times": {"this_property": ["HSE06 single point with band energies (68 atoms, 12 k-points, bands at 5 k-points): 60 s on 32 vCPUs (Intel Xeon).", "r²SCAN+rVV10 single point with independent-particle optics (68 atoms, 36 k-points, 18-point k-mesh for the optics, 244 bands, k·p interpolation between the k-points): 70 s on 16 vCPUs (Intel Xeon).", "r²SCAN+rVV10 single point with independent-particle optics (68 atoms, 36 k-points, 1 k-point for the optics, 99 empty bands): 20 s on 16 vCPUs (AMD EPYC).", "Together these used 56 vCPU-minutes."]}}